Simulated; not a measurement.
{"formula": "NH4In(HPO3)2", "space_group": "P6_3mc", "property": "refractive index and optical absorption", "method": {"name": "r²SCAN+rVV10 by independent particles, moved to HSE06's gap, without excitons, local fields, phonons or spin–orbit coupling", "program": "dft", "known_error": "In our tests on 54 crystals with direct gaps over 1.2 eV, it missed the refractive index measured below the gap by 3% on average, while Abbe numbers were about a quarter too high, and absorption near the edge was often only half the measured."}, "notes": ["Local fields would lower the index and the absorption most for light polarised perpendicular to its layers. In our tests on four layered semiconductors, that index less the one within the layers was 0.2 to 0.6 too high, so a large birefringence may be half the real one, and a small one many times too small or of the wrong sign.", "The onsets share the error of HSE06's gap. In our tests on 19 crystals other than halides to which it gave over 6 eV, HSE06 missed the measured gap, mostly an edge of absorption, by 0.65 eV on average, and was usually too narrow.", "The remaining notes are on the crystal's structure and ground state.", "The gap in r²SCAN+rVV10 is typically 20 to 30% too narrow, by our tests."], "structure": {"cell": {"a": 5.456, "c": 13.004}, "sites": [["N", "2b", "1/3", "2/3", 0], ["H", "2a", 0, 0, 0.2439], ["H", "2b", "1/3", "2/3", 0.4384], ["H", "2b", "1/3", "2/3", 0.9214], ["H", "6c", 0.4354, 0.5646, 0.0266], ["In", "2b", "1/3", "2/3", 0.7013], ["P", "2a", 0, 0, 0.1364], ["P", "2b", "1/3", "2/3", 0.3307], ["O", "6c", 0.1542, 0.8458, 0.5996], ["O", "6c", 0.4886, 0.5114, 0.2998]], "relaxed_in": "r²SCAN+rVV10", "starting_structure": "a measured one from the Crystallography Open Database"}, "values": {"refractive_index_at_long_wavelengths": 1.6, "electronic_permittivity": 2.55, "refractive_index_at_589_nm": 1.61, "refractive_index_at_589_nm_by_polarisation": {"across c": 1.62, "along c": 1.6}, "birefringence_at_long_wavelengths": 0.019, "birefringence_at_589_nm": 0.019, "abbe_number": 65, "onset_of_direct_absorption_at_1_per_μm_eV": 7.18, "onset_above_band_gap_eV": 1.05, "onset_of_direct_absorption_at_10_per_μm_eV": 7.41, "direct_absorption_at_589_nm_per_μm": 0, "efficiency_of_an_ideal_solar_cell_0.5_μm_thick_by_direct_absorption_percent": 0.0}, "ground_state": {"method": "r²SCAN+rVV10", "program": "dft", "energy_above_hull_meV_per_atom": 12, "magnetic_order": "none"}, "notes_on_the_results": {"notes": ["Every transition is moved up by 1.19 eV, which makes the least direct gap 6.13 eV, as in HSE06. That is also its band gap.", "The transition across r²SCAN+rVV10's least direct gap, at Γ, is forbidden or nearly so: its Kane energy 2|p|²/m is under 0.01 eV. The first transition at that point whose mean Kane energy is 1 eV or more lies 1.09 eV higher.", "Direct absorption that is under 1 per μm, but can still matter in a thick piece, begins at the least direct gap of 6.13 eV.", "Some polarisation reaches 1 per μm at 7.06 eV, and at 7.20 eV all of them do, a spread of 0.14 eV. By axis, it is first reached at 7.06 eV across c and 7.20 eV along c.", "Up to 13 eV, the mean ε₂, smoothed, has peaks of 1.6 at 8.2 eV, 2.8 at 10.3 eV and 3.2 at 12.1 eV."]}, "run_times": {"this_property": ["HSE06 single point (32 atoms, 32 k-points): 26 s on 16 vCPUs (AMD EPYC).", "r²SCAN+rVV10 single point with independent-particle optics, 2 runs (32 atoms, 75 k-points): 34 s (1 k-point for the optics, 54 empty bands) and 7.8 min (80 empty bands) on 4 vCPUs (AMD EPYC).", "Together these used 40 vCPU-minutes."]}}